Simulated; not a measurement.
{"formula": "ZnO", "space_group": "R3m", "property": "spontaneous polarisation and its reversal", "method": {"name": "r²SCAN, by the Berry phase along a path from a relaxed non-polar structure, at 0 K", "program": "The DFT code, with our own scripts for that structure, the path, the branch and the barrier", "known_error": "In our tests on 22 ferroelectric phases, the polarisation at 0 K was typically 28% from the one measured at finite temperature and usually too high, by half or more in all five with barriers under 5 meV per atom. At worst it was 6.6 times the measured one in SrBi₂Ta₂O₉ and 3.5 times in Sn₂P₂S₆, or 1.9 and 2.3 times other published values, which we took up only after seeing those misses. No measurement tests the barrier or the field."}, "notes": ["The polarisation is the change from the reference, a non-polar structure halfway to the reversed crystal, on the one branch that the Berry phase follows over 6 points of a path from there to the crystal, which are interpolated and not relaxed. It is the charge that this route carries, and one that moves other atoms, or turns whole molecules, can give another size or the opposite sign.", "The reference was relaxed with its symmetry held, and is given with its own axes, origin and order of sites.", "The ideal field comes from the path's steepest slope of the energy against the polarisation, with the whole crystal turning over at once. Real crystals switch at far lower fields, by moving the walls between domains, if they don't break down first.", "Of two far references that were found, DFT was given only the one that a learned potential, PET-OMat, chose after relaxing each itself. No value here is the potential's.", "References were sought only in the crystal's primitive cell. An antipolar order that needs a larger cell wasn't tried, and could lie far lower, even below the crystal.", "The remaining notes are on the crystal's structure and ground state.", "The gap of an oxide of Zn, Cd, In or tetravalent Sn in r²SCAN is often half the real one."], "caution": "Some of these results are doubtful; see the notes after them.", "structure": {"cell": {"a": 3.226, "c": 31.421}, "sites": [["Zn", "3a", 0, 0, 0], ["Zn", "3a", 0, 0, 0.1666], ["Zn", "3a", 0, 0, 0.4167], ["Zn", "3a", 0, 0, 0.5832], ["O", "3a", 0, 0, 0.0629], ["O", "3a", 0, 0, 0.2294], ["O", "3a", 0, 0, 0.4795], ["O", "3a", 0, 0, 0.6461]], "relaxed_in": "r²SCAN", "starting_structure": "a calculated one from the Open Quantum Materials Database"}, "values": {"spontaneous_polarisation_μC_per_cm2": 87.2, "switching_barrier_upper_bound_meV_per_atom": 179, "polar_well_depth_upper_bound_meV_per_atom": 54.5, "ideal_switching_field_upper_bound_MV_per_cm": 131, "its_components_along_the_axes_μC_per_cm2": {"c": 87.2}, "quanta_between_branches_μC_per_cm2": {"c": 533}, "shifts_along_the_polarisation_Å": {"Zn1": 0.64, "Zn2": 0.64, "Zn3": 0.65, "Zn4": 0.64, "O1": 0.0, "O2": 0.0, "O3": 0.0, "O4": 0.0}, "reference_band_gap_eV": 1.49, "reference_energy_above_the_crystal_meV_per_atom": 54.5, "reference_structure": {"space_group": "P6_3/mmc", "cell": {"a": 3.417, "c": 4.477}, "sites": [["Zn", "2c", "1/3", "2/3", 0.25], ["O", "2d", "1/3", "2/3", 0.75]]}}, "ground_state": {"method": "r²SCAN", "program": "dft", "energy_above_hull_meV_per_atom": 0, "magnetic_order": "none"}, "notes_on_the_results": {"notes": ["The shifts of the crystal's sites run from the reference to the crystal, and are measured from the mean of the O atoms. The largest shift in any direction is 1.33 Å, of Zn.", "The path has a hump, 44% of the way from the crystal to the reference. It may be far smaller or absent on a better path, and another route could be easier. Without the hump, the barrier would be the reference's own height.", "The path has a gap at every point that was calculated.", "Another reference, in space group C2/c, lies 265 meV per atom above the crystal. Its unrelaxed path's barrier is 265 meV per atom. It gives the same polarisation.", "The search went on to far references, which take a large shear, or a shift of over 1.2 Å for some atom or 0.56 Å as a root mean square, but any that DFT was given couldn't be relaxed, or changed too far as it relaxed."]}, "run_times": {"this_property": ["r²SCAN relaxation, 2 runs (8 atoms): 9 s (128 k-points, 3 steps) and 14 s (98 k-points, 9 steps) on 4 vCPUs (AMD EPYC).", "r²SCAN relaxation, 5 runs (8 atoms): from 7 s (112 k-points, 9 steps) to 14 s (112 k-points, 13 steps) on 16 vCPUs (AMD EPYC), summing to 46 s.", "r²SCAN single point, 3 runs: from 6 s (4 atoms, 1,089 k-points) to 11 s (8 atoms, 480 k-points) on 4 vCPUs (AMD EPYC), summing to 24 s.", "r²SCAN single point with band energies, 4 runs: from 4 s (4 atoms, 245 k-points, bands at 109 k-points) to 10 s (8 atoms, 300 k-points, bands at 10 k-points) on 4 vCPUs (AMD EPYC), summing to 24 s.", "r²SCAN single point with band energies (8 atoms, 300 k-points, bands at 378 k-points): 6 s on 16 vCPUs (AMD EPYC).", "r²SCAN single point with Berry-phase polarisation, 2 runs (8 atoms, 10×10×10 k-mesh): 12 to 18 s each on 4 vCPUs (AMD EPYC).", "r²SCAN single point with Berry-phase polarisation, 10 runs (8 atoms, 10×10×10 k-mesh): 7 to 20 s each on 16 vCPUs (AMD EPYC), summing to 2.3 min.", "The learned potential PET-OMat, screening of polarisation-switching paths (8 atoms, 2 paths): 23 s on 4 vCPUs (AMD EPYC).", "Together these used 59 vCPU-minutes."]}}